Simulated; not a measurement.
{"material": "amorphous In₉₁W₉ oxide", "family": "amorphous oxide semiconductors", "design": {"base": "In", "second": "W", "second_percent": 9, "third": null, "third_percent": 0, "fourth": null, "fourth_percent": 0}, "nominal_atomic_percent": {"In": 34.54, "O": 62.05, "W": 3.42}, "method": "One cell of this glass, which learned potentials quenched from the melt and DFT then relaxed. One cell's values scatter about the glass's. Springs kept the hot anions from pairing. So fast a quench leaves more disorder than a real glass has, and the composition may really crystallise or unmix. VASP then calculated the cells in r²SCAN+rVV10 at one k-point, without spin. A cell counts as relaxed if no force is over 0.15 eV/Å. A learned potential proposes how the ions follow a strain or a field, and directions in which it slides are pinned. That can leave one cell's modulus a fifth too high. The moduli are Voigt's averages, an upper bound. Neighbours are counted within 1.32 times the cation's usual distance to its three nearest anions, and their means are over the cations. The mean bond length averages each kind of bond's median. The formation energy is from the elements' crystals and molecules, whose runs had their own cutoff and k-meshes, with no correction. The electrons' responses are plain r²SCAN's. The spectrum is of independent electrons on a finer mesh, with the empty bands raised by HSE06's shift. Tauc's line is fitted where α is 30,000 to 200,000 per cm, and no gap is given where it ends well below the cells' lowest transitions. The index is at 633 nm, from ε∞ in a finite field, with that spectrum's dispersion.", "check_against_measurements": {"summary": "Against measurements on dense films and bulk glasses of oxides and oxynitrides, this method's mean error, and its root-mean-square error in a change, were: density 1% low and 5% (45 cases); Young's modulus 18% low and 21% (29 cases); index 1% high and 3% (34 cases); dielectric constant κ 3% low and 37% (76 cases); Tauc gap 13% low and 23% (31 cases, and 1 with no value). Over amorphous materials of all sorts, they were 1% high and 2% for 50 bond lengths, and 1% high and 13% for 53 coordination numbers. No formation energy or thermal conductivity was compared.", "properties": {"density": {"bar": "met", "least_change_taken_as_resolved": "12%"}, "Young's modulus": {"bar": "missed, with an error in a change of 21% (23% among films), against a bar of 11% and 64% for predicting no change", "least_change_taken_as_resolved": "26%"}, "refractive index": {"bar": "missed, with an error in a change of 4.1% among films, against a bar of 3.5% and 19% for predicting no change", "least_change_taken_as_resolved": "7%"}, "dielectric constant κ": {"bar": "missed, with an error in a change of 37% (45% among films), against a bar of 15% and 90% for predicting no change", "least_change_taken_as_resolved": "57%"}, "mean bond length": {"bar": "missed, with an error in a change of 2.7% among films, against a bar of 2% and 22% for predicting no change", "least_change_taken_as_resolved": "4%"}, "mean coordination number": {"bar": "missed, with an error in a change of 13% (15% among films), against a bar of 10% and 69% for predicting no change", "least_change_taken_as_resolved": "17%"}}}, "atoms_in_the_cell": {"In": 34, "O": 63, "W": 4}, "density_g_per_cm3": 6.976, "youngs_modulus_gpa": 101.913, "mean_coordination": 5.684, "mean_bond_length_angstrom": 2.129, "formation_energy_ev_per_atom": -1.853, "bulk_modulus_gpa": 109.607, "shear_modulus_gpa": 37.885, "failures": [], "structure_from_the_learned_potential": {"cubic_cell_side_angstrom": 11.056, "positions_angstrom": {"In": [[9.46, 4.929, 1.264], [0.682, 5.743, 8.019], [1.663, 3.843, 1.358], [7.931, 8.588, 5.619], [6.887, 0.801, 0.5], [3.992, 1.383, 1.598], [4.306, 9.192, 0.833], [4.271, 6.142, 10.265], [1.413, 6.929, 0.379], [0.266, 9.544, 5.881], [1.532, 1.727, 7.242], [6.011, 0.485, 5.525], [1.37, 6.285, 4.008], [9.832, 2.873, 9.711], [2.383, 8.774, 8.102], [5.791, 8.127, 8.011], [8.175, 5.643, 8.649], [8.001, 11.05, 8.566], [3.462, 5.562, 6.778], [6.649, 9.357, 2.859], [7.121, 2.681, 3.21], [6.573, 5.225, 5.84], [9.601, 0.068, 1.123], [9.656, 6.137, 5.203], [7.598, 8.256, 10.888], [6.282, 3.833, 0.012], [9.521, 7.863, 2.585], [4.161, 3.653, 4.348], [2.769, 3.383, 9.506], [5.607, 2.887, 8.003], [6.561, 6.108, 2.365], [1.33, 9.744, 2.574], [1.514, 0.436, 10.479], [4.747, 0.237, 9.164]], "O": [[8.005, 1.811, 5.42], [2.366, 5.054, 10.701], [5.761, 2.433, 1.469], [5.998, 4.711, 3.931], [4.797, 4.25, 9.415], [9.73, 9.544, 10.557], [6.319, 6.914, 9.622], [2.954, 2.89, 2.837], [6.016, 8.053, 1.328], [8.498, 6.752, 1.028], [5.437, 1.926, 4.191], [7.362, 3.991, 7.42], [3.286, 8.922, 2.665], [3.542, 10.938, 10.947], [7.231, 10.235, 4.568], [0.389, 2.755, 3.003], [3.463, 1.72, 8.35], [2.533, 2.259, 0.237], [8.792, 1.902, 8.018], [9.88, 8.462, 4.841], [0.128, 6.967, 9.785], [8.706, 4.286, 5.235], [3.128, 5.454, 4.738], [1.749, 5.772, 2.082], [0.663, 1.87, 9.201], [1.59, 8.542, 4.378], [3.206, 7.819, 10.877], [1.063, 9.566, 9.624], [1.977, 4.044, 7.682], [5.346, 6.513, 6.873], [0.292, 8.266, 1.625], [2.267, 2.204, 5.283], [0.387, 8.085, 7.511], [8.169, 1.193, 2.151], [7.693, 7.402, 3.709], [8.827, 7.627, 9.089], [2.604, 0.439, 2.869], [9.957, 4.49, 8.098], [0.451, 0.144, 4.247], [8.432, 9.471, 1.715], [2.727, 6.634, 8.406], [5.255, 5.372, 0.917], [0.501, 5.891, 5.873], [9.759, 9.941, 7.864], [3.263, 8.085, 6.18], [6.106, 0.884, 7.524], [4.155, 10.46, 5.077], [1.6, 10.649, 6.978], [7.097, 9.501, 7.263], [4.78, 3.886, 6.366], [10.294, 5.964, 3.202], [6.767, 10.152, 10.113], [8.821, 1.069, 10.468], [8.104, 6.637, 6.536], [10.699, 2.401, 6.164], [7.721, 4.255, 2.016], [8.192, 4.285, 10.292], [5.468, 10.761, 1.746], [5.974, 1.86, 9.941], [4.282, 9.396, 8.564], [0.548, 0.173, 1.26], [5.194, 8.045, 4.216], [10.836, 3.808, 0.323]], "W": [[1.475, 1.603, 3.79], [9.008, 2.878, 6.438], [10.399, 8.699, 9.123], [3.664, 8.837, 4.598]]}}, "structure_relaxed_by_dft": {"cubic_cell_side_angstrom": 11.037, "positions_angstrom": {"In": [[9.444, 4.921, 1.27], [0.685, 5.721, 8.006], [1.655, 3.845, 1.354], [7.925, 8.563, 5.625], [6.871, 0.804, 0.511], [3.975, 1.381, 1.612], [4.302, 9.178, 0.821], [4.246, 6.134, 10.23], [1.405, 6.928, 0.389], [0.249, 9.543, 5.879], [1.54, 1.725, 7.234], [6.017, 0.478, 5.522], [1.378, 6.273, 4.005], [9.807, 2.87, 9.692], [2.384, 8.766, 8.078], [5.759, 8.108, 7.982], [8.155, 5.636, 8.621], [7.997, 11.024, 8.557], [3.466, 5.552, 6.767], [6.635, 9.345, 2.859], [7.103, 2.69, 3.209], [6.581, 5.209, 5.809], [9.583, 0.077, 1.138], [9.651, 6.117, 5.194], [7.568, 8.229, 10.867], [6.268, 3.834, 0.014], [9.5, 7.847, 2.586], [4.143, 3.633, 4.344], [2.769, 3.374, 9.493], [5.602, 2.883, 7.983], [6.517, 6.102, 2.365], [1.321, 9.728, 2.581], [1.508, 0.439, 10.461], [4.749, 0.237, 9.156]], "O": [[7.996, 1.796, 5.405], [2.333, 5.055, 10.666], [5.74, 2.435, 1.475], [5.976, 4.696, 3.91], [4.787, 4.246, 9.388], [9.726, 9.566, 10.523], [6.293, 6.894, 9.598], [2.929, 2.89, 2.833], [6.001, 8.033, 1.33], [8.488, 6.744, 1.025], [5.427, 1.912, 4.187], [7.363, 3.969, 7.392], [3.278, 8.916, 2.648], [3.532, 10.923, 10.932], [7.241, 10.208, 4.569], [0.381, 2.789, 3.001], [3.459, 1.704, 8.331], [2.528, 2.257, 0.238], [8.798, 1.889, 7.994], [9.867, 8.434, 4.826], [0.128, 6.954, 9.76], [8.686, 4.276, 5.204], [3.136, 5.451, 4.725], [1.772, 5.774, 2.083], [0.652, 1.87, 9.178], [1.597, 8.527, 4.386], [3.191, 7.814, 10.859], [1.07, 9.552, 9.606], [1.981, 4.038, 7.665], [5.358, 6.489, 6.846], [0.281, 8.259, 1.624], [2.277, 2.196, 5.277], [0.379, 8.066, 7.496], [8.159, 1.202, 2.168], [7.677, 7.372, 3.718], [8.796, 7.621, 9.089], [2.584, 0.447, 2.899], [9.935, 4.475, 8.057], [0.393, 0.146, 4.24], [8.414, 9.456, 1.703], [2.748, 6.631, 8.402], [5.218, 5.37, 0.912], [0.514, 5.868, 5.866], [9.744, 9.925, 7.829], [3.281, 8.064, 6.181], [6.115, 0.878, 7.523], [4.173, 10.431, 5.062], [1.62, 10.63, 6.957], [7.079, 9.48, 7.253], [4.779, 3.871, 6.348], [10.28, 5.94, 3.187], [6.747, 10.13, 10.106], [8.803, 1.076, 10.459], [8.107, 6.621, 6.544], [10.702, 2.393, 6.127], [7.691, 4.255, 1.995], [8.177, 4.283, 10.262], [5.459, 10.747, 1.755], [5.967, 1.863, 9.929], [4.278, 9.383, 8.564], [0.55, 0.181, 1.27], [5.19, 8.001, 4.181], [10.812, 3.794, 0.321]], "W": [[1.434, 1.605, 3.802], [9.002, 2.87, 6.419], [10.384, 8.676, 9.111], [3.662, 8.809, 4.58]]}}, "run_times": ["melt and quench on the learned potential PET-MAD-S 1.6 (with VASP's single points, to correct its pressure), 3 runs (97 to 101 atoms): 3,120 to 4,345 s each on 16 vCPUs (AMD EPYC).", "r²SCAN+rVV10 relaxation in VASP, 6 runs (97 to 101 atoms): 643 to 3,517 s each on 16 vCPUs (AMD EPYC, Intel Xeon).", "r²SCAN response to a field in VASP, 4 runs (97 to 101 atoms): 1,713 to 3,198 s each on 16 vCPUs (AMD EPYC, Intel Xeon).", "r²SCAN+rVV10 force constants in VASP, 4 runs (97 to 101 atoms): 839 to 1,147 s each on 16 vCPUs (AMD EPYC, Intel Xeon).", "r²SCAN+rVV10 elastic constants in VASP, 6 runs (97 to 101 atoms): 1,064 to 2,164 s each on 16 vCPUs (AMD EPYC, Intel Xeon).", "HSE06 levels in VASP, 4 runs (97 to 101 atoms): 226 to 349 s each on 16 vCPUs (AMD EPYC, Intel Xeon).", "r²SCAN optical spectrum in VASP, 4 runs (97 to 101 atoms): 1,161 to 2,257 s each on 16 vCPUs (AMD EPYC, Intel Xeon).", "melt and quench on the learned potential PET-MAD-S 1.6, 2 runs (97 to 101 atoms): 2,537 to 6,902 s each on 16 vCPUs (AMD EPYC, Intel Xeon).", "melt and quench on the learned potential PET-MAD-S 1.6 (97 atoms): 5,518 s on 4 vCPUs (Intel Xeon)."]}